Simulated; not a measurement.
{"formula": "CaCu2Al5", "space_group": "Immm", "property": "relaxed structure and formation energy", "method": {"name": "r²SCAN", "program": "dft", "known_error": "On alloys and other crystals with few anions or none in our tests, it missed measured formation enthalpies by 0.05 eV per atom and volumes by 1.5% on average. Its competing phases and elements may have used one too. Put on one zero, their energies agreed within 0.13 meV per atom in nine of ten, but about one magnetic run in fifty ended in another state."}, "notes": ["A learned potential took the relaxation's first steps, and DFT finished it. No distortion of lower symmetry was looked for, except any that an order of spins or orbitals brings, so the crystal may be unstable against one.", "The hull is built from a list of measured and predicted phases of these elements, in the same method. Most of those were relaxed by a learned potential and then loosely by DFT, which in a few left the potential's cell as it was.", "In our tests the cohesive energies of 22 transition metals missed by 0.4 eV per atom on average, and a compound carries its elements' errors in proportion.", "The states at the Fermi level are averaged over about 0.1 eV.", "A label such as Al1 counts that element's sites, in the structure's order.", "The formation energy is relative to fcc Ca, fcc Cu and fcc Al.", "Our list of phases has no other structure of this formula, so none was compared."], "structure": {"cell": {"a": 3.956, "b": 7.225, "c": 9.585}, "sites": [["Ca", "2a", 0, 0, 0], ["Cu", "4j", 0.5, 0, 0.2519], ["Al", "2d", 0.5, 0, 0.5], ["Al", "8l", 0, 0.1872, 0.3463]], "relaxed_in": "r²SCAN", "before_relaxation": {"source": "a calculated one from the Alexandria database", "space_group": "Immm", "cell": {"a": 3.956, "b": 7.332, "c": 9.633}, "sites": [["Ca", "2a", 0, 0, 0], ["Cu", "4j", 0.5, 0, 0.2494], ["Al", "2d", 0.5, 0, 0.5], ["Al", "8l", 0, 0.1879, 0.3473]]}}, "values": {"formation_energy_eV_per_atom": -0.323, "energy_above_hull_meV_per_atom": 0, "cohesive_energy_eV_per_atom": 3.8, "band_gap_eV": 0.0, "states_at_fermi_level_per_eV_per_atom": 0.25, "unenhanced_sommerfeld_coefficient_mJ_per_K2_per_mol_of_atoms": 0.59, "density_g_per_cm3": 3.66, "volume_Å3_per_atom": 17.12, "magnetic_order": "none", "dimensions_of_bonding": 3, "is_polar": false, "nearest_neighbours_Å": {"Cu–Al": 2.38, "Ca–Cu": 3.12}, "neighbours": {"Ca": "4 Cu at 3.12 Å and 14 Al (8 at 3.35, 4 at 3.58 and 2 at 3.61 Å)", "Cu": "7 Al (1 at 2.38, 2 at 2.45 and 4 at 2.56 Å) and 2 Ca at 3.12 Å", "Al1": "2 Cu at 2.38 Å (180° apart), 8 Al at 2.81 Å and 2 Ca at 3.61 Å", "Al2": "3 Cu (1 at 2.45 and 2 at 2.56 Å), 6 Al at 2.71 to 2.95 Å and 3 Ca (2 at 3.35 and 1 at 3.58 Å)"}, "shortest_distances_of_other_pairs_Å": {"Ca–Ca": 3.96, "Cu–Cu": 3.96}, "lowest_mixture_of_other_formulas": [{"formula": "CaCu4Al8", "space_group": "I4/mmm", "share_of_atoms": 0.812, "formation_energy_eV_per_atom": -0.288, "structure_is_from": "the Materials Project"}, {"formula": "CaAl2", "space_group": "Fd-3m", "share_of_atoms": 0.188, "formation_energy_eV_per_atom": -0.363, "structure_is_from": "the Materials Project"}], "energy_above_that_mixture_meV_per_atom": -21}, "notes_on_the_results": {"notes": ["The relaxed crystal is itself among the listed phases, one from Alexandria.", "No moments survive from a start with parallel spins."]}, "run_times": {"relaxation_and_ground_state": ["The learned potential PET-MAD, first guess at the structure, which DFT may not use (8 atoms): 12 s on 4 vCPUs (AMD EPYC).", "r²SCAN single point, 4 runs (8 atoms): from 10 s (288 k-points, light settings) to 17 s (720 k-points) on 4 vCPUs (AMD EPYC), summing to 54 s.", "r²SCAN relaxation, 2 runs (8 atoms): 9 s (288 k-points, 5 steps) and 14 s (720 k-points, 4 steps) on 16 vCPUs (AMD EPYC).", "r²SCAN single point with band energies (8 atoms, 320 k-points, bands at 286 k-points): 12 s on 16 vCPUs (AMD EPYC).", "Together these used 14 vCPU-minutes."]}}